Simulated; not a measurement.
{"formula": "Sc3MoMn8", "space_group": "P1", "property": "altermagnetism and spin splitting", "method": {"name": "r²SCAN", "program": "dft", "known_error": "Its classing of a given order agreed with a second analysis for all 137 antiferromagnets in our tests, so it is as sure as the calculated order and structure."}, "notes": ["The remaining notes are on the crystal's structure and ground state.", "r²SCAN can give a metal moments that are too large, or that the real one lacks, and can choose the wrong order.", "r²SCAN's large moments on Mn made several metals' volumes over 5% too large in our tests."], "structure": {"cell": {"a": 5.13, "b": 5.136, "c": 8.881, "alpha": 73.27, "beta": 89.33, "gamma": 60.26}, "sites": [["Sc", "1a", 0, 0, 0], ["Sc", "1a", 0.1257, 0.7515, 0.3792], ["Sc", "1a", 0.4945, 0.0215, 0.5168], ["Mo", "1a", 0.6118, 0.7988, 0.8794], ["Mn", "1a", 0.0526, 0.3882, 0.7101], ["Mn", "1a", 0.0549, 0.3723, 0.187], ["Mn", "1a", 0.0639, 0.8911, 0.6958], ["Mn", "1a", 0.3108, 0.39, 0.9438], ["Mn", "1a", 0.5603, 0.8865, 0.1915], ["Mn", "1a", 0.561, 0.404, 0.7016], ["Mn", "1a", 0.5679, 0.3933, 0.1788], ["Mn", "1a", 0.8072, 0.3895, 0.4449]], "relaxed_in": "r²SCAN", "starting_structure": "a calculated one from the Alexandria database"}, "values": {"is_altermagnet": false, "largest_spin_moment_within_a_sphere_μB": 3.45}, "ground_state": {"method": "r²SCAN", "program": "dft", "energy_above_hull_meV_per_atom": 62, "magnetic_order": "antiferromagnetic"}, "notes_on_the_results": {"notes": ["In the calculated order, spins are opposed in all of the Mn2–Mn7 pairs at 2.45 Å and in all of the Mn1–Mn4 pairs at 2.48 Å. An element's sites are numbered as they come in the structure. The real crystal's pattern can be another.", "It isn't an altermagnet, since a translation takes one spin's atoms to the other's, which makes the two spins' bands the same at every k-point. None of the orders that were searched is one.", "The remaining notes are on the crystal's structure and ground state.", "The crystal's relaxation began in space group R3m with 12 atoms in the primitive cell, and didn't keep that symmetry."]}}